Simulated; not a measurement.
{"property": "core-level binding energies and their shifts (XPS)", "surface": "amorphous Al₂O₃ with 7.2 OH per nm²", "species": "HCHO (formaldehyde), after a reaction on the surface. It has become CH3O2 (with OH from the slab, bonded to the surface's Al). Within the slab 1 Al–O bond opened.", "structure_from": "r²SCAN+rVV10 in our DFT code relaxed it, after a search with a learned potential. That search was for the whole adsorbate and met this product on the way, so other products may lie lower, and the barrier to it wasn't calculated. In that functional it lies at -1.14 eV from the clean slab and the free adsorbate.", "series": ["Core levels of the products of the adsorption of aldehydes and ketones on amorphous Al₂O₃ with 7.2 OH per nm², changing the groups on the carbonyl", "Core levels of the products of the adsorption of HCHO on hydroxylated amorphous oxides, changing the oxide"], "slab": "The slab was cut from a glass that the learned potential PET-MAD-S 1.6 quenched from the melt, and that r²SCAN+rVV10 relaxed to zero stress. Its lower part is held, and carries three split water molecules. That potential placed the water, and annealed the slab, and r²SCAN+rVV10 then chose among several forms. Here its cell has 36 Al, 62 O, 16 H and C in all, on 1.11 nm², which makes 0.90 of the added species per nm². This is one patch of 1.1 nm² of one glass, whose sites differ from each other and from other patches'. The clean face is metastable, as a rearranged form of a slab of 111 atoms lies about 1.0 eV lower in r²SCAN+rVV10.", "definition": "A binding energy is the energy that takes one electron out of that atom's core shell, with the other electrons relaxed and the nuclei held, as in the main line of an X-ray photoelectron spectrum (XPS). It counts from the clean face's vacuum level, with the substrate's own lines held where they are on the clean face, as spectra are aligned in practice. A measured spectrum counts from the sample's Fermi level, and so lies several eV lower, so it's the distances between the lines here, the substrate's included, that compare with one. A shift is this line less the other, so that a positive one is a higher binding energy. Its initial-state part is the change in the depth of the shell's Kohn–Sham level without a hole, and its final-state part is the rest, which is negative where the hole is better screened. Satellites, multiplets and vibrations are left out.", "method": "Plane-wave PAW DFT in VASP 6.6.1, in r²SCAN, HSE06 and PBEsol, all on that one structure, with a cutoff of 450 eV, real-space projectors, Gaussian smearing of 0.05 eV, the Γ point, and the Coulomb kernel cut off across the vacuum. The PAW files are Al_GW, O, H and C. Each energy is the difference of two self-consistent total energies, with and without the hole (ΔSCF). The hole is spherical and has no spin, and the rest of the core is frozen. The runs have no spin. The electron leaves the slab. Our own classical correction turns the thin slab, with a hole in every cell, into a thick solid with one hole. It treats the hole as a charge in a layered dielectric (after Komsa and Pasquarello, Phys. Rev. Lett. 110, 095505, 2013), whose permittivity is the slab's own answer to a field in r²SCAN. With a hole the bands' fillings are held, with few or no empty bands, so VASP's warnings of too few bands and of their order are expected. The energy is minimised until a step gains under 3 meV, or for at most 16 steps (twice, if those still gain over 30), in PBEsol from the ground state's orbitals, and then in each other functional from the last one's. That aims at the state which grows out of the ground state, though where the hole pulls an empty level down, electrons can drift into it. Charges are Bader's, from critic2, and count the hole's own. They're only a rough guide to a shift, since a hole makes its atom's basin swell, and the border between two atoms of one element moves easily. So a species' gain of Bader electrons overstates what the hole draws from the slab, most of all where its atom is bonded to the surface. A bond here is a distance within about 0.4 Å of the sum of two covalent radii.", "scale": "The calculation gives only differences, so each functional is made to match one measured line of each element, which no shift depends on: O 1s at 539.9 eV in H2O gas (as given by Ozaki et al., 2016); C 1s at 290.84 eV in CH4 gas (as given by Wang and Chong, 2025); Al 2p3/2 at 72.7 eV from the Fermi level in aluminium (as given by Preobrajenski et al., 2021), with HSE06 made to match r²SCAN on AlCl3 gas instead. ", "known_errors": "Our lab check was on OH, water and small molecules on oxides, half of them on TiO₂. r²SCAN missed 14 measured shifts between two lines of one element in one sample by 0.30 eV on average, or 11% of their mean size (HSE06 by 0.31 eV and PBEsol by 0.29 eV), and by 1.1 at most, and had the right sign in 14 of the 14 of 0.2 eV or more. It missed 4 distances between lines of unlike elements by 0.34 eV on average, or 0.16% (HSE06 by 0.26 eV and PBEsol by 0.53 eV), and by 0.5 at most. That met our own marks. The scale of Al is set in a metallic crystal, and carries over to other materials less well. On such scales r²SCAN's binding energies of gases were off from measurements by -0.1 to +0.1 eV for Sn, -1.2 to -0.3 eV for Ti, -1.1 to -0.3 eV for Cr, +0.3 to +0.4 eV for Fe and +0.2 to +0.9 eV for Co (at most 0.3%), and no other element was tested. A distance between such a line and another element's has that error too, and shifts between like compounds should be surer. On the molecules by which we chose the PAW files, r²SCAN's shifts differed on average from those of all-electron PySCF, whose whole core relaxes, by 0.03 eV for O (2%; 8 molecules; 0.05 eV in the final-state part alone), 0.05 eV for C (1%; 10 molecules; 0.03 eV in the final-state part alone) and 0.15 eV for Al (6%; 6 molecules; 0.09 eV in the final-state part alone). In tests on a few insulators and semiconductors, a line moved by 0.03 eV on average and 0.16 at most with the holes twice as far apart, at the same coverage (21 holes, in PBEsol); by 0.03 eV on average and 0.10 at most with a thicker slab (9 holes, in PBEsol); by 0.01 eV on average and 0.08 at most with a finer k-mesh (15 holes, in PBEsol); by 0.03 eV on average and 0.13 at most with a cutoff of 600 eV and exact projectors (9 holes, in r²SCAN). Between our thin slabs of one compound, the distance of the substrate's own lines from each other varies by up to about 0.4 eV (0.7 in SrTiO₃). No shift of a surface species from a free molecule was checked against measurements, and such a one also has the error of the face's vacuum level. The lines are for this coverage, and include the field of the species in the other cells. In three PBEsol tests outside metals, a quarter of the coverage moved a line by 0.14 to 0.37 eV, or 14 to 27% of the species' change to the vacuum level. A line also depends on its structure: bonds 0.02 Å shorter moved one molecule's Hf 4f by 0.22 eV.", "substrate": {"about": "Its own lines are of a hole on one atom near the clean slab's middle, which is only 5 Å under its outermost atoms, moved by their initial-state shifts to the mean of that element's atoms there.", "binding_energy_eV": {"Al 2p3/2": {"r²SCAN": 79.2, "HSE06": 79.16, "PBEsol": 78.93}, "O 1s": {"r²SCAN": 536.03, "HSE06": 535.99, "PBEsol": 536.04}}, "standard_deviation_of_those_atoms'_levels_in_r²SCAN_eV": {"Al": 0.38, "O": 0.44}, "electronic_permittivity_in_the_slab's_middle_in_r²SCAN": 2.8, "change_of_the_vacuum_level_from_the_clean_face's_in_r²SCAN_eV": -0.21}, "lines": [{"line": "O 1s", "atom": "O1", "which_is": "O in CH2O, bonded to C, and to Al of the surface", "atoms_like_it_with_itself": 1, "bond_lengths_ang": {"C": [1.37], "surface Al": [1.74]}, "height_over_the_clean_face's_outermost_heavy_atom_ang": -0.2, "binding_energy_eV": {"r²SCAN": 536.35, "HSE06": 536.32, "PBEsol": 536.38}, "shifts": [{"from": "the substrate's own line", "eV": {"r²SCAN": 0.32, "HSE06": 0.33, "PBEsol": 0.34}, "initial-state_part_in_r²SCAN_eV": -0.34, "final-state_part_in_r²SCAN_eV": 0.66}, {"from": "free HCHO's O bonded to C", "eV": {"r²SCAN": -3.1, "HSE06": -3.11, "PBEsol": -3.23}, "initial-state_part_in_r²SCAN_eV": -1.5, "final-state_part_in_r²SCAN_eV": -1.6}], "in_r²SCAN": {"bader_charge_without_and_with_the_hole_e": [-1.39, -0.76], "species'_gain_of_bader_electrons_with_the_hole": 0.25, "correction_for_the_hole's_images_already_included_eV": 2.9}}, {"line": "C 1s", "atom": "C2", "which_is": "C in CH2O, bonded to 2 H and O, and to O of the surface", "atoms_like_it_with_itself": 1, "bond_lengths_ang": {"H": [1.1, 1.1], "O": [1.37], "surface O": [1.45]}, "height_over_the_clean_face's_outermost_heavy_atom_ang": 0.0, "binding_energy_eV": {"r²SCAN": 292.68, "HSE06": 292.75, "PBEsol": 292.54}, "shifts": [{"from": "free HCHO's C bonded to 2 H and O", "eV": {"r²SCAN": -1.96, "HSE06": -1.92, "PBEsol": -2.05}, "initial-state_part_in_r²SCAN_eV": -0.26, "final-state_part_in_r²SCAN_eV": -1.7}], "in_r²SCAN": {"bader_charge_without_and_with_the_hole_e": [1.1, -0.03], "species'_gain_of_bader_electrons_with_the_hole": 0.59, "correction_for_the_hole's_images_already_included_eV": 2.94}}, {"line": "Al 2p3/2", "atom": "Al3", "which_is": "surface Al bonded to 4 O, and to O of the species", "atoms_like_it_with_itself": 1, "bond_lengths_ang": {"O": [1.78, 1.85, 1.89, 2.15], "species O": [1.74]}, "height_over_the_clean_face's_outermost_heavy_atom_ang": -1.5, "binding_energy_eV": {"r²SCAN": 79.65, "HSE06": 79.62, "PBEsol": 79.38}, "shifts": [{"from": "the substrate's own line", "eV": {"r²SCAN": 0.45, "HSE06": 0.46, "PBEsol": 0.45}, "initial-state_part_in_r²SCAN_eV": 0.13, "final-state_part_in_r²SCAN_eV": 0.32}], "in_r²SCAN": {"bader_charge_without_and_with_the_hole_e": [2.5, 2.95], "correction_for_the_hole's_images_already_included_eV": 2.74}}, {"line": "O 1s", "atom": "O4", "which_is": "surface O bonded to H, and to C of the species", "atoms_like_it_with_itself": 1, "bond_lengths_ang": {"H": [0.97], "species C": [1.45]}, "hydrogen_bonds": ["donated to O, 2.04 Å from the H"], "height_over_the_clean_face's_outermost_heavy_atom_ang": -1.1, "binding_energy_eV": {"r²SCAN": 537.69, "HSE06": 537.68, "PBEsol": 537.65}, "shifts": [{"from": "the substrate's own line", "eV": {"r²SCAN": 1.66, "HSE06": 1.69, "PBEsol": 1.61}, "initial-state_part_in_r²SCAN_eV": 1.04, "final-state_part_in_r²SCAN_eV": 0.62}], "in_r²SCAN": {"bader_charge_without_and_with_the_hole_e": [-1.23, -0.75], "correction_for_the_hole's_images_already_included_eV": 2.81}}], "agreement_of_the_functionals": {"shifts_whose_sign_they_agree_on": 5, "shifts_whose_sign_they_disagree_on": 0, "their_mean_span": "0.08 eV, or 5% of the shifts' mean size"}, "clean_face's_top_atoms'_binding_energies_in_r²SCAN_eV": ["O bonded to H and 2 Al, 1.3 Å deep: 537.32", "O bonded to H and 2 Al, 2.4 Å deep: 537.54", "Al bonded to 5 O, 1.4 Å deep: 79.40", "Al bonded to 5 O, 3.2 Å deep: 79.84", "O bonded to H and Al, 0.0 Å deep: 536.31", "O bonded to H and Al, 0.5 Å deep: 537.19", "O bonded to H and 3 Al, 2.9 Å deep: 537.35", "Al bonded to 6 O, 2.8 Å deep: 79.67", "O bonded to 3 Al, 2.8 Å deep: 535.97", "O bonded to 3 Al, 2.8 Å deep: 536.76", "Al bonded to 4 O, 3.0 Å deep: 79.31", "O bonded to 2 Al, 2.5 Å deep: 535.84"], "structure": {"about": "In Å, with z along the outward normal. The atoms with lines are numbered, and the rest of the species and the slab's nearest atoms follow.", "cell_ang": [[10.363, 0.0, 0.0], [-0.074, 10.699, 0.0], [0.0, 0.0, 23.0]], "atoms": ["O1 0.00 0.00 0.00", "C2 0.93 -1.00 0.14", "Al3 -1.11 0.08 -1.34", "O4 1.84 -1.05 -0.98", "H 1.51 -0.84 1.05", "H 0.49 -2.01 0.15", "H 2.25 -0.16 -1.03", "O -1.60 1.73 -1.77", "O -0.88 -1.51 -2.26", "O -2.66 -0.87 -0.81", "O 0.37 0.52 -2.84", "H 3.54 -2.58 -1.50", "H 1.28 0.85 -2.51", "H -3.44 -0.58 -0.35", "Al 0.56 -1.21 -3.40", "H -1.76 -3.52 0.53", "Al -2.17 -2.48 -1.56", "Al -0.62 1.96 -3.35", "O -1.68 -3.69 -0.41", "O 2.75 1.32 -2.34", "O 2.42 -0.94 -3.90", "H 0.97 -4.67 -1.08", "O -2.58 0.73 -3.95", "O 3.84 -2.96 -2.35", "Al 3.61 0.20 -3.36", "O 1.09 -2.89 -3.59", "Al -2.61 3.23 -2.03"]}, "run_times": ["the ground state of a slab in VASP, in PBEsol and then r²SCAN and then HSE06, with its answer to a field (115 atoms): 834 s on 16 vCPUs (AMD EPYC).", "a core hole of a slab in VASP, in PBEsol and then r²SCAN and then HSE06, 4 runs (115 atoms): 325 to 436 s each on 16 vCPUs (AMD EPYC, Intel Xeon)."]}